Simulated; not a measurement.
{"subject": "A step of wet etching: the Si–Si bond of Si(OH)₃–SiH₃, attacked in water by HOCl, as an oxidant, with 3 further water molecules", "context": "The cluster is a free molecule that stands for one site of silicon, with no lattice to hold it. The etchant is met in hypochlorite baths. Clusters and etchants are crossed systematically, so this needn't be a workable etch, and one step's rate isn't a film's etch rate.", "cluster_smiles": "O[Si:1](O)(O)[SiH3:2]", "etchant_smiles": "[OH:3][Cl:4]", "numbered_atoms": "1 is the centre, 2 leaves it, and 3 or an atom like it attacks, and parts from 4. Protons on N, O, S and halogens are free to move, so the names are of the starting forms.", "total_charge": 0, "method": {"search": "A learned potential (OrbMol-v2), with a correction for the solvent that we fitted to DFT, searched at random for the complexes, intermediates and saddles, with protons passing directly or by way of the other molecules. It kept only paths on which the named etchant breaks the named bond, though a water may bind the centre too, and which leave the cluster's other bonds whole. So an attack by another of the molecules, on another bond or on a capping group may be faster. Most of that search ran on a quicker network that we taught to copy the potential, which then refined the lowest. All structures are closed shells, so no path by way of radicals, or of the solid's own electrons and holes, was searched.", "structures_and_vibrations": "B3LYP-D4 in PySCF, in a C-PCM continuum of water with SMD's radii (but at least 2 Å for metals), then converged the lowest candidates, followed each saddle downhill to both its ends by relaxations in short steps, and gave the vibrations, by differences of its forces. Its basis is def2-SVP on H to F, and def2-TZVP on heavier atoms without the main groups' f functions, with diffuse functions on N, chalcogens and halogens. Every structure, vibration and energy here is from DFT or beyond. ", "energies": "Final energies are single points by PySCF, in the def2-TZVPD basis with density fitting, in SMD's continuum of water at 25 °C, with SMD18's radii for Br and I and at least 2 Å for each metal. Elements past Kr have def2's scalar-relativistic core potentials, and there is no other relativity, no spin–orbit coupling and no counterpoise correction. The second continuum is C-PCM, with 1.2 times the van der Waals radii (1.32 Å for H, and at least 2.4 Å for metals) and no surface tensions. The values in a vacuum are on the same structures. There most ions with two or more negative charges don't bind their last electrons, which only the basis holds in. CCSD(T) is a composite estimate of its basis limit in a vacuum, with ωB97M-V's solvation energy added: Hartree–Fock in quadruple zeta, MP2's correlation extrapolated from triple and quadruple zeta (both by PySCF), and Psi4's DLPNO-CCSD(T) less its local MP2 in triple zeta, with its normal cut-offs, but for a tight one on pairs and looser ones on triples. The bases are jun-cc-pV(n+d)Z for H, B to F and Al to Cl, cc-pwCVnZ for the d block, and aug-cc-pwCVnZ less its highest diffuse shell for the heavier p block, with core potentials from Cu on. The d block's outer cores and the heavier p block's d shells are correlated, and other cores are frozen. On 14 small reactions of ours, the local approximation was 0.014 eV (0.6% of their mean size) from canonical CCSD(T) on average, and at most 0.04 eV (3%), and bound every complex a little too weakly. ωB97M-V was repeated in def2-QZVPPD, as a check of the basis. Psi4 repeated ωB97M-V as a second code, with PCMSolver's IEF-PCM on the same spheres, in the median of five tilings. It began from PySCF's orbitals in a small basis, and took from PySCF SMD's surface tensions and any core potentials' integrals.", "charges_and_bond_orders": "Charges, Wiberg's bond orders (both in intrinsic atomic orbitals) and frontier levels are ωB97M-V's in SMD. Atoms are numbered by their lines in that point's own structure, and angles are in degrees.", "free_energies": "A free energy adds to each method's energy the zero-point and thermal terms of a rigid rotor and harmonic oscillator, with Grimme's free-rotor entropy for soft modes, at 1 mol/L. Each state is the lowest arrangement that was found for it, with no symmetry number or entropy of conformers, so values are for one bond. Changes of conformer and of hydrogen bonds, the moves of protons away from an intermediate's centre or within the reactants' and products' complexes, and a metal's uptake of water are all taken to be fast.", "barriers_and_rates": "The barrier is the largest rise in free energy along the path, from the separate reactants, their complex, or any intermediate that is reached before that rise's top. B3LYP-D4, with estimated thermal terms, judges which minima off the path are so reached. But where such a minimum seemed deep enough to raise the barrier, and its way in lay within about 30 kJ/mol of that top, ωB97M-V at 25 °C settles it for all methods. Every method's barrier is along the path that is lowest by ωB97M-V, which needn't be its own lowest. Rates are Eyring's, with no tunnelling or recrossing. The continuum is that of pure water at 25 °C at every temperature, which is a rough stand-in for a hot or concentrated bath, and its own entropy is counted in the energy. Bringing molecules together costs a gas's entropy here, so a barrier from the separate reactants probably grows too fast with temperature, by roughly 15 kJ/mol in 100 K, and these rates give no reliable activation energy."}, "known_errors": "These calculations missed their check against measurements, in every method. On 31 measured rates of molecules in water, ωB97M-V's barriers are 13 kJ/mol (17%) off on average, which is over a hundredfold in rate. It orders 49 of 53 clearly different pairs of molecules' rates rightly, but its differences are about as far off as the measured ones are large. Against 19 etch rates of Si, Ge and their compounds, each taken as one site's barrier, it's 27 kJ/mol (30%) off, and orders only 16 of 21 clear pairs rightly, so it doesn't predict selectivities. Its 22 activation energies are 30 kJ/mol (51%) too low on average. No molecule tested an oxidation, fluoride's attack on Si, or any bond of Si or Ge but Si–O, and nothing tested HfO₂, ZrO₂, a low-k film or any III–V compound but AlN. For Si–Si and Si–H bonds, ωB97M-V's barriers are 4 kJ/mol (5%) off on average against five etch rates of silicon, in baths with no oxidant. The products' complex is the lowest oxidised form that was found, which may lie further steps beyond the last saddle. The search sought only the transfer of the oxidant's O, and not of its Cl, which may be much faster. In our own tests, three new searches in place of the one, with an earlier and less thorough way of following them up, moved 102 barriers by 4 kJ/mol (6%) on average, 13 of them by over 10, and by at most 26. Converging and vibrating the structures again in a triple-zeta basis on every atom moved 21 smaller cases' barriers by 1.2 kJ/mol (1.4%) on average, and by at most 4. The forces leave out the grid's response. Adding it, on a finer grid, moved 34 structures' free energies by 0.3 kJ/mol on average (0.4% of a typical barrier), and by at most 3.", "separate_reactants": {"about": "The zero of every level is the cluster alone at 1 mol/L, and the etchant together with its waters at 1 mol/L, each in the continuum.", "cluster": {"centre": "Si2", "centre's_charge": 1.56, "centre's_neighbours": [{"atoms": "Si2–Si5", "group": "SiH₃, which leaves", "length_ang": 2.341, "bond_order": 0.9, "charge": 0.3}, {"atoms": "Si2–O1", "group": "OH", "length_ang": 1.649, "bond_order": 0.74, "charge": -0.91, "hydrogen_bonds_accepted": 0, "angle_from_the_leaving_atom": 114}, {"atoms": "Si2–O3", "group": "OH", "length_ang": 1.648, "bond_order": 0.76, "charge": -0.91, "hydrogen_bonds_accepted": 0, "angle_from_the_leaving_atom": 105}, {"atoms": "Si2–O4", "group": "OH", "length_ang": 1.649, "bond_order": 0.74, "charge": -0.91, "hydrogen_bonds_accepted": 0, "angle_from_the_leaving_atom": 114}], "highest_filled_eV": -10.131, "lowest_empty_eV": 0.69}, "etchant_with_its_waters": {"molecules": "HOCl + 3 H₂O", "highest_filled_eV": -10.397}}, "mechanism": "oxidation in one step", "lowest_path_found": [{"point": "the reactants' complex", "molecules": "Si₂H₆O₃ + HOCl + 3 H₂O", "free_energy_at_25_C_kJ_per_mol": {"ωB97M-V": 21.8, "PBE0-D3(BJ)": 16.7, "r²SCAN-D4": 17.1, "LC-ωPBE-D3(BJ)": 21.6, "CCSD(T)": 23.2, "ωB97M-V in C-PCM": 19.8}, "energy_without_thermal_terms_by_ωB97M-V_kJ_per_mol": -35.9, "centre": "Si2", "centre's_charge": 1.53, "centre's_neighbours": [{"atoms": "Si2–Si5", "group": "SiH₃, which leaves", "length_ang": 2.34, "bond_order": 0.92, "charge": 0.32}, {"atoms": "Si2–O1", "group": "OH", "length_ang": 1.634, "bond_order": 0.8, "charge": -0.94, "hydrogen_bonds_accepted": 0, "angle_from_the_leaving_atom": 109}, {"atoms": "Si2–O3", "group": "OH", "length_ang": 1.639, "bond_order": 0.77, "charge": -0.93, "hydrogen_bonds_accepted": 0, "angle_from_the_leaving_atom": 108}, {"atoms": "Si2–O4", "group": "OH", "length_ang": 1.67, "bond_order": 0.68, "charge": -0.89, "hydrogen_bonds_accepted": 1, "angle_from_the_leaving_atom": 112}]}, {"point": "saddle 1", "what": "Between the two ends of its descents, Si2–O6 forms, Si5–O6 forms, Si2–Si5 breaks, O6–Cl7 breaks, H17 moves from O6 to O8, H22 moves from O10 to O9 and H23 moves from O8 to O10.", "unstable_mode_per_cm": "520i", "that_mode_mostly_changes": ["O6–H17", "O8–H17"], "free_energy_at_25_C_kJ_per_mol": {"ωB97M-V": 75.5, "PBE0-D3(BJ)": 71.1, "r²SCAN-D4": 58.9, "LC-ωPBE-D3(BJ)": 78.5, "CCSD(T)": 83.3, "ωB97M-V in C-PCM": 78.6}, "energy_without_thermal_terms_by_ωB97M-V_kJ_per_mol": 20.8, "centre": "Si2", "centre's_charge": 1.53, "centre's_neighbours": [{"atoms": "Si2–Si5", "group": "SiH₃, which leaves", "length_ang": 2.364, "bond_order": 0.85, "charge": 0.28}, {"atoms": "Si2–O1", "group": "OH", "length_ang": 1.685, "bond_order": 0.68, "charge": -0.88, "hydrogen_bonds_accepted": 1, "angle_from_the_leaving_atom": 121}, {"atoms": "Si2–O3", "group": "OH", "length_ang": 1.665, "bond_order": 0.72, "charge": -0.92, "hydrogen_bonds_accepted": 0, "angle_from_the_leaving_atom": 119}, {"atoms": "Si2–O4", "group": "OH", "length_ang": 1.724, "bond_order": 0.62, "charge": -0.95, "hydrogen_bonds_accepted": 0, "angle_from_the_leaving_atom": 95}, {"atoms": "Si2–O6", "group": "O(Cl)", "length_ang": 2.027, "bond_order": 0.32, "charge": -0.63, "hydrogen_bonds_accepted": 1, "angle_from_the_leaving_atom": 81}], "other_changing_bonds": [{"atoms": "Si5–O6", "length_ang": 2.859, "bond_order": 0.04}, {"atoms": "O6–Cl7", "length_ang": 1.732, "bond_order": 0.94}, {"atoms": "O6–H17", "length_ang": 1.242, "bond_order": 0.39}, {"atoms": "O8–H17", "length_ang": 1.183, "bond_order": 0.45}, {"atoms": "O8–H23", "length_ang": 1.027, "bond_order": 0.65}, {"atoms": "O10–H23", "length_ang": 1.539, "bond_order": 0.19}]}, {"point": "the products' complex", "molecules": "Si₂H₆O₄ + Cl⁻ + H₃O⁺ + 2 H₂O", "free_energy_at_25_C_kJ_per_mol": {"ωB97M-V": -467.6, "PBE0-D3(BJ)": -455.0, "r²SCAN-D4": -470.7, "LC-ωPBE-D3(BJ)": -459.8, "CCSD(T)": -467.3, "ωB97M-V in C-PCM": -472.6}, "energy_without_thermal_terms_by_ωB97M-V_kJ_per_mol": -532.3, "centre": "Si2", "centre's_charge": 1.96, "centre's_neighbours": [{"atoms": "Si2–Si5", "group": "SiH₃(O), which leaves", "length_ang": 3.163, "bond_order": 0, "charge": 1.05}, {"atoms": "Si2–O1", "group": "OH", "length_ang": 1.644, "bond_order": 0.72, "charge": -0.88, "hydrogen_bonds_accepted": 1}, {"atoms": "Si2–O3", "group": "OH", "length_ang": 1.642, "bond_order": 0.71, "charge": -0.88, "hydrogen_bonds_accepted": 1}, {"atoms": "Si2–O4", "group": "OH", "length_ang": 1.617, "bond_order": 0.79, "charge": -0.93, "hydrogen_bonds_accepted": 0}, {"atoms": "Si2–O6", "group": "O(Si)", "length_ang": 1.615, "bond_order": 0.74, "charge": -1.02, "hydrogen_bonds_accepted": 0}]}], "barrier": {"at_25_C_kJ_per_mol": {"ωB97M-V": 75.5, "PBE0-D3(BJ)": 71.1, "r²SCAN-D4": 58.9, "LC-ωPBE-D3(BJ)": 78.5, "CCSD(T)": 83.3, "ωB97M-V in C-PCM": 78.6}, "range_over_the_methods_kJ_per_mol": 24.4, "that_range_as_percent_of_ωB97M-V's_barrier": 32, "by_ωB97M-V_it_runs": "from the separate reactants to saddle 1", "its_parts_by_ωB97M-V_kJ_per_mol": {"energy_in_a_vacuum": 20.2, "the_continuum": 0.6, "zero_point_energy": 0.2, "thermal_enthalpy": -2.3, "minus_T_times_entropy": 56.8}, "the_same_rise_by_the_structures'_B3LYP-D4_kJ_per_mol": 74.1, "the_same_rise_in_repeats_kJ_per_mol": {"ωB97M-V/def2-QZVPPD": 79.2, "ωB97M-V by Psi4": 75.7}}, "rates": [{"celsius": 25, "barrier_by_ωB97M-V_kJ_per_mol": 75.5, "log10_of_the_rate_per_second_with_1_mol_per_L_of_etchant": {"ωB97M-V": -0.4, "PBE0-D3(BJ)": 0.3, "r²SCAN-D4": 2.5, "LC-ωPBE-D3(BJ)": -1.0, "CCSD(T)": -1.8, "ωB97M-V in C-PCM": -1.0}, "log10_of_the_dilute_rate_constant_from_the_separate_reactants_by_ωB97M-V_L_per_mol_s": -0.4}, {"celsius": 80, "barrier_by_ωB97M-V_kJ_per_mol": 86.4, "log10_of_the_rate_per_second_with_1_mol_per_L_of_etchant": {"ωB97M-V": 0.1, "PBE0-D3(BJ)": 0.7, "r²SCAN-D4": 2.6, "LC-ωPBE-D3(BJ)": -0.4, "CCSD(T)": -1.1, "ωB97M-V in C-PCM": -0.4}}], "another_path": {"mechanism": "oxidation in several steps", "points": ["the reactants' complex", {"point": "saddle 2", "what": "Between the two ends of its descents, Si2–O6 forms and H17 moves from O6 to O9.", "unstable_mode_per_cm": "286i", "that_mode_mostly_changes": ["O6–H17", "O9–H17"], "free_energy_at_25_C_kJ_per_mol": {"ωB97M-V": 66.5, "PBE0-D3(BJ)": 63.8, "r²SCAN-D4": 53.8, "LC-ωPBE-D3(BJ)": 68.9, "CCSD(T)": 73.6, "ωB97M-V in C-PCM": 69.1}, "energy_without_thermal_terms_by_ωB97M-V_kJ_per_mol": 15.3, "centre": "Si2", "centre's_charge": 1.53, "centre's_neighbours": [{"atoms": "Si2–Si5", "group": "SiH₃, which leaves", "length_ang": 2.352, "bond_order": 0.87, "charge": 0.28}, {"atoms": "Si2–O1", "group": "OH", "length_ang": 1.676, "bond_order": 0.69, "charge": -0.88, "hydrogen_bonds_accepted": 1, "angle_from_the_leaving_atom": 119}, {"atoms": "Si2–O3", "group": "OH", "length_ang": 1.7, "bond_order": 0.64, "charge": -0.94, "hydrogen_bonds_accepted": 0, "angle_from_the_leaving_atom": 99}, {"atoms": "Si2–O4", "group": "OH", "length_ang": 1.663, "bond_order": 0.73, "charge": -0.91, "hydrogen_bonds_accepted": 0, "angle_from_the_leaving_atom": 119}, {"atoms": "Si2–O6", "group": "O(Cl)", "length_ang": 2.216, "bond_order": 0.24, "charge": -0.68, "hydrogen_bonds_accepted": 1, "angle_from_the_leaving_atom": 80}], "other_changing_bonds": [{"atoms": "O6–H17", "length_ang": 1.295, "bond_order": 0.35}, {"atoms": "O9–H17", "length_ang": 1.137, "bond_order": 0.5}]}, {"point": "intermediate 1", "what": "an adduct", "molecules": "Si₂H₆O₄Cl⁻ + H₃O⁺ + 2 H₂O", "free_energy_at_25_C_kJ_per_mol": {"ωB97M-V": 61.8, "PBE0-D3(BJ)": 57.7, "r²SCAN-D4": 51.4, "LC-ωPBE-D3(BJ)": 62.2, "CCSD(T)": 68.2, "ωB97M-V in C-PCM": 67.9}, "energy_without_thermal_terms_by_ωB97M-V_kJ_per_mol": 4.5, "centre": "Si2", "centre's_charge": 1.53, "centre's_neighbours": [{"atoms": "Si2–Si5", "group": "SiH₃, which leaves", "length_ang": 2.354, "bond_order": 0.86, "charge": 0.25}, {"atoms": "Si2–O1", "group": "OH", "length_ang": 1.794, "bond_order": 0.49, "charge": -0.85, "hydrogen_bonds_accepted": 1, "angle_from_the_leaving_atom": 91}, {"atoms": "Si2–O3", "group": "OH", "length_ang": 1.693, "bond_order": 0.67, "charge": -0.87, "hydrogen_bonds_accepted": 1, "angle_from_the_leaving_atom": 118}, {"atoms": "Si2–O4", "group": "OH", "length_ang": 1.68, "bond_order": 0.71, "charge": -0.91, "hydrogen_bonds_accepted": 0, "angle_from_the_leaving_atom": 121}, {"atoms": "Si2–O6", "group": "O(Cl)", "length_ang": 1.877, "bond_order": 0.46, "charge": -0.77, "hydrogen_bonds_accepted": 0, "angle_from_the_leaving_atom": 94}]}, {"point": "saddle 3", "what": "Between the two ends of its descents, Si5–O6 forms, Si2–Si5 breaks and O6–Cl7 breaks.", "unstable_mode_per_cm": "164i", "that_mode_mostly_changes": ["O6–Cl7", "Si5–O6", "Si2–O6"], "free_energy_at_25_C_kJ_per_mol": {"ωB97M-V": 79.6, "PBE0-D3(BJ)": 68.1, "r²SCAN-D4": 45.2, "LC-ωPBE-D3(BJ)": 92.9, "CCSD(T)": 83.0, "ωB97M-V in C-PCM": 86.6}, "energy_without_thermal_terms_by_ωB97M-V_kJ_per_mol": 20.7, "centre": "Si2", "centre's_charge": 1.58, "centre's_neighbours": [{"atoms": "Si2–Si5", "group": "SiH₃, which leaves", "length_ang": 2.412, "bond_order": 0.74, "charge": 0.26}, {"atoms": "Si2–O1", "group": "OH", "length_ang": 1.691, "bond_order": 0.66, "charge": -0.88, "hydrogen_bonds_accepted": 1, "angle_from_the_leaving_atom": 122}, {"atoms": "Si2–O3", "group": "OH", "length_ang": 1.73, "bond_order": 0.59, "charge": -0.95, "hydrogen_bonds_accepted": 0, "angle_from_the_leaving_atom": 90}, {"atoms": "Si2–O4", "group": "OH", "length_ang": 1.677, "bond_order": 0.71, "charge": -0.92, "hydrogen_bonds_accepted": 0, "angle_from_the_leaving_atom": 121}, {"atoms": "Si2–O6", "group": "O(Cl)", "length_ang": 1.819, "bond_order": 0.49, "charge": -0.68, "hydrogen_bonds_accepted": 1, "angle_from_the_leaving_atom": 78}], "other_changing_bonds": [{"atoms": "Si5–O6", "length_ang": 2.714, "bond_order": 0.09}, {"atoms": "O6–Cl7", "length_ang": 1.829, "bond_order": 0.86}], "other_imaginary_modes_counted_as_real_per_cm": ["16i"]}, "the products' complex"], "barrier_at_25_C_kJ_per_mol": {"ωB97M-V": 79.6, "PBE0-D3(BJ)": 68.1, "r²SCAN-D4": 53.8, "LC-ωPBE-D3(BJ)": 92.9, "CCSD(T)": 83.0, "ωB97M-V in C-PCM": 86.6}}, "net_reaction": {"about": "That bond's reaction with the neutral reagent, between separate molecules in the continuum with no explicit water, each at 1 mol/L but for water, which is pure. The path's own products may differ from these, as by taking up water. Against eight measured equilibria, ωB97M-V's net reactions are 28 kJ/mol (109%) too favourable for the four in which HF replaces a borate's OH, and 6 (47%) off on average for the rest.", "smiles": "OCl + O[Si](O)(O)[SiH3] >> Cl + O[Si](O)(O)O[SiH3]", "free_energy_at_25_C_kJ_per_mol": {"ωB97M-V": -462.1, "PBE0-D3(BJ)": -437.6, "r²SCAN-D4": -454.8, "LC-ωPBE-D3(BJ)": -454.7, "CCSD(T)": -467.3, "ωB97M-V in C-PCM": -467.1}, "energy_without_thermal_terms_by_ωB97M-V_kJ_per_mol": -468.1}, "other_saddles_or_held_points": {"about": "These are the structures' own B3LYP-D4 energies, with no thermal terms, above the reactants' complex. None is on the paths above.", "list": [{"between": ["the products' complex", "an adduct"], "is_a_saddle": true, "energy_kJ_per_mol": 38.7, "changing_bonds_ang": ["Si–Si 2.44", "O–H 1.03", "Si–O 2.44", "O–Cl 1.90", "O–H 1.53"]}, {"between": ["the reactants' complex", "an adduct"], "is_a_saddle": true, "energy_kJ_per_mol": 72.0, "changing_bonds_ang": ["O–H 1.49", "Si–O 2.38", "O–H 1.04"]}]}, "starts_in_the_search": 7960, "series": ["Si–SiH₃, with OH or SiH₃ on the centre, in which what changes is the number of SiH₃ groups on the centre", "Si–SiH₃, with H or OH on the centre, in which what changes is the number of OH groups on the centre", "Si–SiH₃, with OH or F on the centre, in which what changes is the number of F groups on the centre", "M(OH)₃–M′H₃, in which what changes is the elements M and M′", "Si(OH)₃ bound to a larger piece of Si or SiGe, in which what changes is the group that leaves", "Si(OH)₃ bound to a substituted Si, in which what changes is the group that leaves", "Si(OH)₃ bound to a dopant, in which what changes is the group that leaves", "Si(OH)₃–SiH₃ with each etchant"], "structures_ang": {"the separate cluster": ["O -1.732 -1.015 0.006", "Si -0.203 -0.495 -0.323", "O 0.936 -1.598 0.124", "O -0.298 -0.325 -1.960", "Si 0.374 1.481 0.791", "H -1.951 -1.254 0.920", "H 0.886 -2.505 -0.220", "H 0.492 -0.037 -2.441", "H 0.319 1.281 2.263", "H -0.574 2.564 0.421", "H 1.750 1.904 0.418"], "the reactants' complex": ["O -0.178 -1.725 -0.688", "Si -0.818 -0.335 -1.259", "O 0.305 0.811 -1.595", "O -1.804 0.359 -0.104", "Si -1.997 -0.804 -3.225", "O 2.584 0.946 -0.053", "Cl 3.567 -0.436 -0.234", "O 0.613 -1.885 1.861", "O 1.448 0.720 2.243", "O -0.827 2.047 1.848", "H 0.133 -1.791 0.261", "H 1.127 0.871 -1.054", "H -2.525 -0.178 0.262", "H -3.174 -1.665 -2.929", "H -1.130 -1.512 -4.203", "H -2.483 0.454 -3.851", "H 2.196 0.870 0.891", "H 0.960 -0.992 2.093", "H 1.368 -2.484 1.963", "H 1.922 1.033 3.029", "H 0.617 1.274 2.165", "H -0.686 2.921 1.451", "H -1.217 1.498 1.127"], "saddle 1": ["O 0.953 0.634 0.814", "Si -0.018 -0.477 1.627", "O 0.681 -1.931 2.035", "O 0.121 0.190 3.211", "Si -2.376 -0.335 1.529", "O -0.316 -1.317 -0.193", "Cl 0.902 -2.245 -1.003", "O -1.177 -0.038 -2.061", "O 2.615 0.919 -1.339", "O 0.816 0.954 -3.334", "H 1.344 1.291 1.411", "H 0.972 -1.961 2.959", "H -0.270 1.064 3.350", "H -2.999 -0.250 0.181", "H -2.833 0.854 2.302", "H -2.930 -1.544 2.201", "H -0.770 -0.620 -1.115", "H -1.778 0.670 -1.774", "H 0.692 1.874 -3.614", "H 2.029 0.728 -0.566", "H 3.212 0.158 -1.401", "H 1.537 0.977 -2.645", "H -0.408 0.406 -2.578"], "the products' complex": ["O 0.045 -1.674 -0.290", "Si -0.544 -0.251 -0.866", "O -1.329 0.443 0.399", "O 0.605 0.769 -1.369", "Si -2.142 -0.201 -3.594", "O -1.564 -0.531 -2.086", "Cl 3.395 0.841 -0.136", "O -0.077 2.002 2.272", "O 1.971 0.499 2.442", "O 1.027 -1.862 2.270", "H 0.456 -2.306 -0.901", "H -2.095 -0.006 0.789", "H 1.506 0.788 -0.948", "H -2.064 -1.435 -4.409", "H -3.553 0.234 -3.476", "H -1.333 0.871 -4.221", "H 2.495 0.622 1.579", "H -0.593 1.535 1.572", "H 0.127 2.878 1.907", "H 1.166 1.148 2.393", "H 1.584 -0.461 2.416", "H 0.296 -2.024 2.887", "H 0.623 -1.878 1.369"], "saddle 2": ["O 0.906 -1.263 -1.353", "Si -0.181 -0.167 -2.006", "O -0.723 -1.200 -3.242", "O 0.424 1.047 -2.968", "Si -2.230 0.179 -0.903", "O 0.512 1.103 -0.327", "Cl 2.176 1.521 -0.215", "O 1.314 1.351 3.808", "O -0.076 0.233 1.865", "O 0.770 -2.147 1.243", "H 1.024 -2.048 -1.913", "H -1.290 -0.800 -3.917", "H 0.723 1.847 -2.512", "H -2.325 1.363 -0.012", "H -3.280 0.319 -1.950", "H -2.562 -1.028 -0.098", "H 0.203 0.684 0.859", "H 0.854 2.109 4.205", "H 2.152 1.716 3.480", "H 0.219 -0.731 1.781", "H 0.454 0.664 2.603", "H 0.828 -1.902 0.286", "H 0.107 -2.853 1.287"], "intermediate 1": ["O 0.459 -0.793 1.125", "Si 0.580 -1.467 -0.533", "O -1.105 -1.623 -0.544", "O 1.564 -2.694 0.058", "Si 1.515 0.538 -1.337", "O 0.468 -2.251 -2.235", "Cl 1.929 -2.539 -3.059", "O -2.916 0.228 0.314", "O -0.166 3.374 1.317", "O -1.056 0.989 1.923", "H 1.281 -0.839 1.635", "H -1.456 -1.998 -1.366", "H 1.880 -3.334 -0.595", "H 1.789 0.623 -2.798", "H 0.577 1.655 -1.020", "H 2.791 0.864 -0.634", "H -3.664 -0.219 0.739", "H -1.881 0.803 1.353", "H -2.331 -0.496 -0.029", "H 0.299 3.334 0.464", "H 0.499 3.693 1.948", "H -0.356 0.246 1.591", "H -0.702 1.905 1.683"], "saddle 3": ["O 0.903 -1.329 -1.331", "Si -0.111 -0.096 -1.888", "O -0.882 -1.145 -3.027", "O 0.530 0.922 -3.056", "Si -2.255 0.348 -0.876", "O 0.357 0.979 -0.497", "Cl 2.094 1.515 -0.285", "O 1.172 1.373 3.738", "O -0.071 0.063 1.903", "O 1.075 -2.089 1.252", "H 0.889 -2.112 -1.903", "H -1.402 -0.697 -3.710", "H 0.984 1.710 -2.723", "H -2.404 1.363 0.201", "H -3.157 0.764 -1.989", "H -2.782 -0.939 -0.339", "H 0.052 0.517 1.003", "H 0.635 2.102 4.089", "H 1.977 1.796 3.397", "H 0.384 -0.862 1.769", "H 0.428 0.595 2.621", "H 1.039 -1.886 0.277", "H 0.542 -2.891 1.373"]}, "run_times": ["search by a learned potential (OrbMol-v2) plus a model of solvation, 4 runs (11 to 23 atoms): 36 to 1,150 s each on 16 vCPUs (AMD EPYC).", "convergence of saddles, with the descents to their ends, by B3LYP-D4 in C-PCM water, in PySCF, 9 runs (23 atoms): 75 to 994 s each on 8 vCPUs (AMD EPYC, Intel Xeon).", "relaxation of the lowest candidates by B3LYP-D4 in C-PCM water, in PySCF, 4 runs (23 atoms): 313 to 455 s each on 8 vCPUs (AMD EPYC, Intel Xeon).", "vibrations by B3LYP-D4 in C-PCM water, in PySCF, 6 runs (23 atoms): 534 to 825 s each on 16 vCPUs (AMD EPYC, Intel Xeon).", "def2-TZVPD single points in PySCF, in four functionals in SMD water, and in ωB97M-V also in C-PCM and a vacuum, 14 runs (2 to 23 atoms): 9 to 1,005 s each on 4 vCPUs (AMD EPYC, Intel Xeon).", "relaxation of the lowest candidates by B3LYP-D4 in C-PCM water, in PySCF, 5 runs (2 to 12 atoms): 16 to 195 s each on 4 vCPUs (AMD EPYC).", "vibrations by B3LYP-D4 in C-PCM water, in PySCF, 5 runs (2 to 12 atoms): 7 to 210 s each on 4 vCPUs (AMD EPYC).", "search by a learned potential (OrbMol-v2) plus a model of solvation, 2 runs (2 to 3 atoms): 9 to 51 s each on 4 vCPUs (AMD EPYC).", "ωB97M-V/def2-QZVPPD single point in SMD water, in PySCF, 6 runs (23 atoms): 296 to 414 s each on 8 vCPUs (AMD EPYC, Intel Xeon).", "ωB97M-V/def2-QZVPPD single point in SMD water, in PySCF, 2 runs (11 to 12 atoms): 74 to 75 s each on 4 vCPUs (AMD EPYC)."]}